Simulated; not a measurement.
{"formula": "Al4CO4", "space_group": "Cmc2_1", "property": "piezoelectric response", "method": {"name": "r²SCAN, from the Berry phases and stresses of strained cells, the Born charges and the vibrations at Γ, at 0 K", "program": "dft", "known_error": "In our tests of r²SCAN on three crystals like wurtzite, d₃₃ was 2 to 20% from the measured one, and a soft crystal's coefficients, or those whose electrons' and atoms' parts largely cancel, can be much further off."}, "notes": ["The coefficients are the independent ones of one domain, in Voigt's notation, with x along a and y in the plane of a and b. e is for a held strain, and d for a free crystal.", "The remaining notes are on the crystal's structure and ground state.", "The gap in r²SCAN is typically 20 to 30% too narrow, by our tests."], "values": {"largest_longitudinal_e_C_per_m2": 0.44, "largest_longitudinal_d_pC_per_N": 2.2, "largest_shear_d_pC_per_N": 3.7, "size_of_hydrostatic_d_pC_per_N": 1.0, "largest_longitudinal_g_mV_m_per_N": 40.9, "largest_thickness_coupling_k2_percent": 1.4, "largest_shear_thickness_coupling_k2_percent": 2.1, "largest_clamped_film_e31f_C_per_m2": 0.46, "largest_harvesting_figure_GPa": 3.9, "e_C_per_m2": {"e15": -0.29, "e24": 0.2, "e31": -0.5, "e32": -0.03, "e33": -0.09}, "d_pC_per_N": {"d15": -3.7, "d24": 2.2, "d31": -2.0, "d32": 0.8, "d33": 0.2}, "elastic_constants_GPa": {"C11": 301, "C12": 99.3, "C13": 101, "C22": 180, "C23": 87.3, "C33": 218, "C44": 90.9, "C55": 78.8, "C66": 65.7}}, "structure": {"cell": {"a": 5.737, "b": 8.538, "c": 9.095}, "sites": [["Al", "4a", 0, 0.0619, 0], ["Al", "4a", 0, 0.3986, 0.0804], ["Al", "8b", 0.2288, 0.3359, 0.7904], ["C", "4a", 0, 0.1952, 0.1747], ["O", "4a", 0, 0.1952, 0.8448], ["O", "4a", 0, 0.4419, 0.7008], ["O", "8b", 0.2449, 0.0652, 0.4661]], "relaxed_in": "r²SCAN", "starting_structure": "a measured one from the Crystallography Open Database"}, "ground_state": {"method": "r²SCAN", "program": "dft", "energy_above_hull_meV_per_atom": 0, "magnetic_order": "none"}, "notes_on_the_results": {"notes": ["The longitudinal e is largest in size along (x, y, z) = (0.80, 0.00, 0.60), at −0.44 C/m². Of that, +0.24 comes from the electrons with the atoms held, and −0.68 from the atoms' shifts.", "A plate's most nearly longitudinal thickness vibration has a coupling k² of up to 1.4%, with the plate's normal along (x, y, z) = (0.76, 0.00, 0.65). Along it, the static permittivity with the cell held is 5.9, and the stiffness against stretching is 266 GPa. A shear thickness vibration's k² is up to 2.1%, with the normal along a.", "In a film that its substrate holds in the plane, the transverse coefficient e₃₁,f, which is the charge on its faces for a stretch in the plane, is up to 0.46 C/m² in size, with the film's normal along c. The harvesting figure e₃₁,f²/ε is up to 3.9 GPa, with the normal along c, where the film's relative permittivity is 6.3.", "In size, the largest longitudinal d is 2.2 pC/N, along (x, y, z) = (0.82, 0.00, 0.57). The largest voltage coefficient g of a plate with electrodes on its faces, which is d over the free crystal's permittivity, both along its normal, is 40.9 mV m/N, along (x, y, z) = (0.83, 0.00, 0.56). The largest shear coefficient of any cut is 3.7 pC/N in size, with the field along a, and the shear in a plane that contains the field. The hydrostatic coefficient, which is the polarisation that an equal pressure on all sides gives, is 1.0 pC/N in size. For a field along the polar axis, in whichever sense gives the larger result, the least of the three principal strain coefficients is −0.8 pC/N. That is no further from zero than its error of 0.8 pC/N, so its sign isn't settled."]}, "run_times": {"this_property": ["r²SCAN DFPT Γ-point phonons, permittivity and Born charges with their ground state (18 atoms, 48 k-points, 192-point k-mesh for the field's response in a reduced basis): 3.9 min on 16 vCPUs (Intel Xeon).", "r²SCAN single point with Berry-phase polarisation, 7 runs (18 atoms, 75 k-points): 38 to 47 s each on 4 vCPUs (AMD EPYC), summing to 4.9 min.", "Together these used 82 vCPU-minutes."]}}